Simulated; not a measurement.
{"reaction": "BH3 → BH + H2", "what": "Reductive elimination of H–H from borane, in the gas", "about": "Each species is calculated as one uncharged molecule in vacuum, in its lowest form found, whatever its form in a real solid, liquid or vapour. Molecules are chosen to fill series, and some have never been made.", "series": ["Reductive elimination of H–H from MH3, in the gas", "Reductive elimination of H–X from BH2X, in the gas"], "method": {"program": "The DFT code, in Gaussian basis sets, with all electrons and scalar relativity (X2C).", "structures": "Shapes, conformers and spins were searched with the learned potential OrbMol-v2. The lowest few of each spin were then relaxed in PBE0-D3(BJ), which also gave the harmonic vibrations. That used x2c-TZVPPall on C and H, and the energies' basis on other atoms.", "energies": "Single points on those structures, each with a search for lower electronic states, in x2c-TZVPPall (quadruple zeta from K on) with added diffuse functions, and with no counterpoise correction. Open shells are unrestricted, and so is a singlet where that lowers it. Each species has the spin that is lowest in ωB97M-V, which is the main method. ωB97M(2) is a double hybrid.", "CCSD(T)": "On restricted Hartree–Fock orbitals, in x2c-TZVPPall, plus MP2's change on going to x2c-QZVPPall with added diffuse functions. Hf to Hg instead have cc-pwCVTZ-PP and cc-pwCVQZ-PP, with core potentials. The valence is correlated, with any shells just under it, and the rest is frozen. It isn't extrapolated to a complete basis.", "thermal_terms": "An ideal gas at 1 bar, of rigid rotors with PBE0-D3(BJ)'s unscaled harmonic vibrations. The entropy of modes under about 100 cm⁻¹ is damped by Grimme's formula. Only one conformer counts, so entropies and free energies of floppy molecules are rough. All the methods share these terms, and the spin–orbit shift.", "charges_and_bond_orders": "Intrinsic charges and spin populations come from the DFT code's own form of intrinsic atomic orbitals, and bond orders are Wiberg–Mayer indices in similar orbitals.", "spin_orbit_coupling": "Only degenerate radicals' first-order lowering is counted, from their PBE0 orbitals, or for a free atom from the DFT code's built-in PBE atom."}, "check_against_measurements": "This reaction counts as unchecked, as the check had too few cases like it. On 16 measured enthalpies of reductive elimination (of H2, CH4, SiH4 or a halogen, mostly from groups 13 and 14), ωB97M-V is off by a mean of 11 kJ/mol (3.7%), and passes the marks that were set beforehand.", "check_of_the_search": "Of 139 random reactions that were searched again, with 2.5 times the effort and other random starts, 0 of 263 species and 2 of 32 saddles came out over 4 kJ/mol lower. The largest fall in a barrier was 41 kJ/mol (13%). The reaction enthalpies moved by a mean of 0.1 kJ/mol (0.04%). That leaves out 1 whose repeat hadn't ended.", "doubts": ["Some of these results are doubtful; see the notes after them."], "products_less_reactants": {"enthalpy_at_298_K_kJ_per_mol": {"ωB97M-V": 353.9, "PBE0-D3(BJ)": 372.6, "r²SCAN-D4": 368.8, "ωB97M(2)": 358.5, "CCSD(T)": 335.6}, "agreement": "The 5 values agree on its sign. They span 37 kJ/mol, or 10% of ωB97M-V's.", "its_parts_kJ_per_mol": {"ωB97M-V electronic energy": 374.8, "spin–orbit shift": 0.0, "PBE0-D3(BJ) zero-point energy": -28.2, "heating to 298 K": 7.3}, "PBE0-D3(BJ)_entropy_at_298_K_J_per_mol_K": 114, "ωB97M-V_Gibbs_energy_at_1_bar_kJ_per_mol": {"298 K": 320, "500 K": 296, "700 K": 271}, "D3(BJ)_dispersion's_part_of_PBE0's_value_kJ_per_mol": 1.0}, "barrier": {"path": "One step, in the reactant's spin, in which a hydrogen moves from the centre to the ligand, which leaves. No other mechanism was searched, and one may be faster.", "search": "It's the lowest found in 16 tries with the learned potential OrbMol-v2, refined in ωB97M-V. It was followed downhill to both sides in ωB97M-V too.", "check_against_measurements": "This reaction counts as unchecked, as the check had too few cases like it. A check on 9 measured activation energies (of β-hydride elimination from alkyls of B, Al and Ga, and of the decay of SiH4, Si2H6 and GeH4) missed its marks, as only 5 gave a saddle in PBE0. With ωB97M-V added for such saddles, 9 of the same cases give one, and ωB97M-V is off by a mean of 10 kJ/mol (6.3%), and most on Si2H6, whose saddle lies under its products. Its changes between like molecules are 83% off, and too few are clear for a verdict.", "notes": ["PBE0-D3(BJ) gave no saddle here that could be followed down to both sides, so for this barrier the structures and vibrations of the saddle and the reactants are ωB97M-V's."], "from_the_separate_reactants_to_the_saddle_without_tunnelling": {"enthalpy_at_298_K_kJ_per_mol": {"ωB97M-V": 354.2, "PBE0-D3(BJ)": 360.3, "r²SCAN-D4": 356.8, "ωB97M(2)": 362.4, "CCSD(T)": 343.8}, "agreement": "The 5 values agree on its sign. They span 19 kJ/mol, or 5% of ωB97M-V's.", "its_parts_kJ_per_mol": {"ωB97M-V electronic energy": 370.9, "spin–orbit shift": 0.0, "ωB97M-V zero-point energy": -17.3, "heating to 298 K": 0.6}, "ωB97M-V_entropy_at_298_K_J_per_mol_K": 23, "ωB97M-V_Gibbs_energy_at_1_bar_kJ_per_mol": {"298 K": 347, "500 K": 342, "700 K": 337}, "D3(BJ)_dispersion's_part_of_PBE0's_value_kJ_per_mol": -0.6}, "saddle_in_ωB97M-V_with_PBE0's_charges_and_orders": {"imaginary_wavenumber_cm⁻¹": 247, "breaking": [{"bond": "B–H", "length_Å": 2.023, "order": 0.23}, {"bond": "B–H", "length_Å": 1.804, "order": 0.22}], "forming": [{"bond": "H–H", "length_Å": 0.771, "order": 0.77}], "moving_hydrogen's_intrinsic_charge_e": 0.07, "centre's_intrinsic_charge_e": -0.14, "atoms_Å": "B 0.000 0.000 0.000; H 0.138 -1.560 0.896; H -0.213 0.680 1.001; H 0.015 -1.250 1.590"}}, "rates": {"method": "Transition-state theory for this one path, with no tunnelling or recrossing. It's capped where the step or its reverse would outrun the collisions of hard spheres 5 Å across. It's the forward rate alone, in the high-pressure limit, so a small molecule at a reactor's pressure can be far slower, and a surface far faster. The rates aren't checked against measurements, and an error of 10 kJ/mol changes one 8-fold at 300 °C. The methods share their entropies, whose error can be tenfold too, and isn't in the spread.", "200 °C": {"log10_of_the_rate_per_s": {"ωB97M-V": -24.9, "PBE0-D3(BJ)": -25.5, "r²SCAN-D4": -25.1, "ωB97M(2)": -25.8, "CCSD(T)": -23.7}, "spread_across_methods_in_powers_of_ten": 2.1, "in_ωB97M-V": {"set_by": "the saddle", "ΔH_kJ_per_mol": 355, "log10_of_the_prefactor_of_exp(−ΔH/RT)_per_s": 14.4}}, "300 °C": {"log10_of_the_rate_per_s": {"ωB97M-V": -17.9, "PBE0-D3(BJ)": -18.5, "r²SCAN-D4": -18.2, "ωB97M(2)": -18.7, "CCSD(T)": -17.0}, "spread_across_methods_in_powers_of_ten": 1.7, "in_ωB97M-V": {"set_by": "the saddle", "ΔH_kJ_per_mol": 356, "log10_of_the_prefactor_of_exp(−ΔH/RT)_per_s": 14.5}}, "400 °C": {"log10_of_the_rate_per_s": {"ωB97M-V": -13.0, "PBE0-D3(BJ)": -13.5, "r²SCAN-D4": -13.2, "ωB97M(2)": -13.7, "CCSD(T)": -12.2}, "spread_across_methods_in_powers_of_ten": 1.4, "in_ωB97M-V": {"set_by": "the saddle", "ΔH_kJ_per_mol": 356, "log10_of_the_prefactor_of_exp(−ΔH/RT)_per_s": 14.6}}}, "species": [{"species": "BH3", "name": "borane", "formula": "H3B", "spin": "singlet", "starts_relaxed": {"by the learned potential": 16, "by DFT, until clearly higher": 3}, "in_PBE0-D3(BJ)": {"bonds_to_the_centre": [{"ligand": "H", "count": 3, "distances_Å": {"B–H": 1.193}, "bond_order": 1.0, "relaxed_force_constant_N_per_m": 381, "ligand's_intrinsic_charge_e": 0.03}], "angles_degrees": {"H–B–H": [120]}, "centre's_charge_e": {"intrinsic": -0.08, "Bader": 1.89}, "dipole_moment_D": 0.0, "highest_filled_level_eV": -9.92, "orbital_gap_eV": 7.94, "zero_point_energy_kJ_per_mol": 68.6, "entropy_at_298_K_J_per_mol_K": 188, "strongest_harmonic_infrared_bands_[cm⁻¹,km/mol]": [[1148, 78], [1192, 23], [2695, 246]], "atoms_Å": "B 0.000 0.000 0.000; H 0.316 -0.720 -0.897; H -0.012 1.182 -0.160; H -0.305 -0.462 1.056"}}, {"species": "BH", "name": "boron monohydride", "formula": "HB", "spin": "singlet", "spins_tried": ["singlet", "triplet"], "starts_relaxed": {"by the learned potential": 18, "by DFT, until clearly higher": 2}, "in_PBE0-D3(BJ)": {"bonds_to_the_centre": [{"ligand": "H", "count": 1, "distances_Å": {"B–H": 1.234}, "bond_order": 1.0, "relaxed_force_constant_N_per_m": 301, "ligand's_intrinsic_charge_e": 0.01}], "centre's_charge_e": {"intrinsic": -0.01, "Bader": 0.68}, "dipole_moment_D": 1.41, "highest_filled_level_eV": -6.81, "orbital_gap_eV": 4.51, "zero_point_energy_kJ_per_mol": 14.1, "entropy_at_298_K_J_per_mol_K": 172, "strongest_harmonic_infrared_bands_[cm⁻¹,km/mol]": [[2352, 261]], "atoms_Å": "B 0.000 0.000 0.000; H -0.679 0.553 0.870"}}, {"species": "H2", "name": "hydrogen", "formula": "H2", "smiles": "[H][H]", "spin": "singlet"}], "notes_on_the_results": {"doubts": ["The DFT code warned of BH in r²SCAN-D4 (unstable start), so that method's value is less sure."]}, "run_times": ["search over shapes, conformers and spins, with the learned potential OrbMol-v2, 3 runs (2 to 4 atoms): 10 to 13 s each on 4 vCPUs (AMD EPYC, Intel Xeon).", "PBE0-D3(BJ) relaxations and vibrations, in the DFT code, 3 runs (2 to 4 atoms): 3 to 19 s each on 4 vCPUs (AMD EPYC).", "single points in four functionals, with PBE0's charges and bond orders, in the DFT code, 5 runs (2 to 4 atoms): 10 to 39 s each on 4 vCPUs (AMD EPYC).", "CCSD(T) in a triple-zeta basis, and MP2 in a quadruple-zeta one, in the DFT code, 5 runs (2 to 4 atoms): 3 to 8 s each on 4 vCPUs (AMD EPYC).", "search for the saddle point, with the learned potential OrbMol-v2 (4 atoms): 37 s on 4 vCPUs (AMD EPYC).", "PBE0-D3(BJ) saddle search and vibrations, in the DFT code (4 atoms): 34 s on 4 vCPUs (AMD EPYC).", "ωB97M-V saddle search, relaxations and vibrations, in the DFT code (4 atoms): 75 s on 4 vCPUs (AMD EPYC)."]}